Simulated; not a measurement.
{"formula": "Sr2MoO4", "space_group": "Immm", "property": "lattice thermal conductivity", "of": {"temperature_K": 300}, "method": {"name": "harmonic phonons by finite displacements in r²SCAN+U", "program": "Our DFT code for the forces and phonopy 4.13 for the interpolation, with our own scripts for the force constants and sums", "known_error": "In our tests of r²SCAN, 11 of 136 crystals with a measured structure had an imaginary mode, and in 7 crystals whose lowest mode was at 20i to 73i cm⁻¹, VASP's lay within 9 cm⁻¹ of it."}, "notes": ["Its magnetic state has less symmetry than its space group, as has any distortion that comes with it, which can split modes, and where it makes two kinds of one named point, the softer is listed.", "The electrons are smeared by 0.15 eV, which weakens any anomaly that comes from the Fermi surface.", "r²SCAN can invent an imaginary mode in a magnetic metal: in our test it gave a stable ferromagnet (hcp Co) a large one, in two programs.", "The k-points can move a metal's low modes far: in our tests a denser mesh raised one by half in one metal, and made a large imaginary one real in another.", "The spectrum is that of this magnetic state, and weak moments that the real metal lacks could hide an instability.", "Wavevectors q are in the reciprocal axes of the conventional cell.", "The remaining notes are on the crystal's structure and ground state.", "r²SCAN+U can choose the wrong magnetic order, or give one to a crystal that really has none.", "With a U, an order of the d orbitals can distort a crystal far more than it really does."], "caution": "Some of these results are doubtful; see the notes after them.", "values": {"conductivity_W_per_m_K": null}, "structure": {"cell": {"a": 3.887, "b": 4.014, "c": 12.824}, "sites": [["Sr", "4i", 0, 0, 0.3517], ["Mo", "2a", 0, 0, 0], ["O", "2b", 0, 0.5, 0.5], ["O", "2d", 0.5, 0, 0.5], ["O", "4i", 0, 0, 0.1632]], "relaxed_in": "r²SCAN+U (U = 2.7 eV on Mo)", "starting_structure": "a calculated one from the Materials Project"}, "ground_state": {"method": "r²SCAN+U", "program": "our DFT code", "energy_above_hull_meV_per_atom": 6, "magnetic_order": "antiferromagnetic", "kind_of_order_is_decided_in_this_method": false}, "notes_on_the_results": {"notes": ["No conductivity was calculated, since the Boltzmann equation needs every phonon to be real.", "There are imaginary modes at 2 of the 6 wavevectors that were calculated. The lowest calculated mode is 911i cm⁻¹ at q = (1/2, 1/2, 0). It has 100% of its kinetic energy on O. O moves furthest. So the crystal, as calculated, would distort at 0 K.", "With a Hubbard U, so large an imaginary mode probably means that the electrons' calculated state is itself unstable, or nearly so, to an order of charges or orbitals that its cell or symmetry leaves out. It then doesn't show that the real crystal distorts. So none of its frequencies counts as a value.", "Its d or f orbitals are ordered, and how its modes split depends on which of their states the search found.", "The remaining notes are on the crystal's structure and ground state.", "The crystal's relaxation began in space group I4/mmm with 7 atoms in the primitive cell, and didn't keep that symmetry.", "The magnetic order is undecided, since the states that were compared may fill their orbitals differently.", "Against the structure on which the magnetic orders were first compared, the lowest one's relaxation strains the crystal by up to 1.8%.", "The crystal comes out as a metal with its U, which suits insulators: a U favours moments, and an order of charges or orbitals that would open a gap can be missed."]}, "run_times": {"this_property": ["Our DFT code, r²SCAN+U single point, 71 runs (spin-polarised): from 31 s (14 atoms, 480 k-points) to 7.4 min (28 atoms, 240 k-points) on 16 vCPUs, summing to 3.1 h.", "phonopy, phonon spectrum and thermal properties from given force constants (7 atoms): 1 s on 4 vCPUs (Intel Xeon).", "phonopy, phonon density of states from given force constants (7 atoms): 1 s on 4 vCPUs (Intel Xeon).", "Together these used 49 vCPU-hours."]}}